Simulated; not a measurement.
{"formula": "La2Cl3", "space_group": "C2/m", "property": "Bader charges", "method": {"name": "r²SCAN+rVV10, with Bader's analysis of the density", "program": "our DFT code", "known_error": "In our tests on over 100 crystals, our DFT code's and VASP's mean charges of an element differed by 0.01 e in the median, and by about 0.3 e at most, in perchlorates, where our DFT code's match a calculation with all the electrons."}, "notes": ["Sites are numbered by element in the order of the structure's list, and are given only where an element's atoms differ by 0.05 e or more.", "A Bader charge is not an oxidation state: in a salt it's usually smaller, and in an alloy it also counts how the atoms share the space.", "Our own script averages the atoms' charges, and gives any maximum of the density on a bond between two like atoms of a non-metal or metalloid to those atoms."], "caution": "The crystal's structure or ground state is in some doubt; see the notes after the results.", "values": {"mean_charges_e": {"La": 1.16, "Cl": -0.77}, "charges_of_unlike_sites_e": {"La1": 0.92, "La2": 1.41}, "mean_basin_volumes_Å3": {"La": 29.8, "Cl": 31.0}}, "structure": {"cell": {"a": 15.604, "b": 4.15, "c": 10.523, "beta": 115.93}, "sites": [["La", "4i", 0.0936, 0, 0.4433], ["La", "4i", 0.3599, 0, 0.1983], ["Cl", "4i", 0.1557, 0, 0.013], ["Cl", "4i", 0.2701, 0, 0.3828], ["Cl", "4i", 0.4483, 0, 0.7688]], "relaxed_in": "r²SCAN+rVV10", "starting_structure": "a calculated one, made by putting other elements into a structure from the Materials Project or the Crystallography Open Database and relaxing it with the learned potential PET-OMat"}, "ground_state": {"method": "r²SCAN+rVV10", "program": "our DFT code", "energy_above_hull_meV_per_atom": 47, "magnetic_order": "none"}, "notes_on_the_results": {"notes": ["The remaining notes are on the crystal's structure and ground state.", "In r²SCAN+rVV10, a gap as narrow as this crystal's is often half the real one, or less."]}, "run_times": {"this_property": ["Our DFT code, r²SCAN+rVV10 single point with Bader charges (10 atoms, 144 k-points): 16 s on 16 vCPUs (Intel Xeon)."]}}